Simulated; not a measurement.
{"material": "amorphous Si₆₄Al₃₆ oxide", "family": "silicate glasses and oxynitrides", "design": {"base": "Si", "second": "Al", "second_percent": 36, "third": null, "third_percent": 0, "fourth": null, "fourth_percent": 0, "nitrogen": 0}, "nominal_atomic_percent": {"Al": 12.77, "O": 64.54, "Si": 22.7}, "method": "The learned potential PET-MAD-S 1.6 cooled 6 melts of about 100 atoms (starting temperature 4000 to 4400 K) at 88 to 96 K/ps, with its pressure corrected to DFT's, to 45% of their starting temperature, and then to 300 K in a few ps. r²SCAN+rVV10 then relaxed each glass's atoms and volume at 0 K. Springs kept the hot anions from pairing. So fast a quench leaves more disorder than a real glass has, and the composition may really crystallise or unmix. VASP then calculated the cells in r²SCAN+rVV10 at one k-point, without spin. A learned potential proposes how the ions follow a strain or a field, and directions in which it slides are pinned. That can leave one cell's modulus a fifth too high. The moduli are Voigt's averages, an upper bound. Neighbours are counted within 1.32 times the cation's usual distance to its three nearest anions, and their means are over the cations. The mean bond length averages each kind of bond's median. The formation energy is from the elements' crystals and molecules, with no correction. The electrons' responses are plain r²SCAN's. The spectrum is of independent electrons on a finer mesh, with the empty bands raised by HSE06's shift. Tauc's line is fitted where α is 30,000 to 200,000 per cm, and no gap is given where it ends well below the cells' lowest transitions. The index is at 633 nm, from ε∞ in a finite field, with that spectrum's dispersion.", "check_against_measurements": {"summary": "Against measurements on dense films and bulk glasses of oxides and oxynitrides, this method's mean error, and its root-mean-square error in a change, were: density 1% low and 5% (45 cases); Young's modulus 18% low and 21% (29 cases); index 1% high and 3% (34 cases); dielectric constant κ 3% low and 37% (76 cases); Tauc gap 13% low and 23% (31 cases, and 1 with no value). Over amorphous materials of all sorts, they were 1% high and 2% for 50 bond lengths, and 1% high and 13% for 53 coordination numbers. No formation energy or thermal conductivity was compared.", "properties": {"density": {"bar": "met", "least_change_taken_as_resolved": "12%"}, "Young's modulus": {"bar": "missed, with an error in a change of 21% (23% among films), against a bar of 11% and 64% for predicting no change", "least_change_taken_as_resolved": "26%"}, "refractive index": {"bar": "missed, with an error in a change of 4.1% among films, against a bar of 3.5% and 19% for predicting no change", "least_change_taken_as_resolved": "7%"}, "dielectric constant κ": {"bar": "missed, with an error in a change of 37% (45% among films), against a bar of 15% and 90% for predicting no change", "least_change_taken_as_resolved": "57%"}, "Tauc gap": {"bar": "missed, with an error in a change of 23%, against a bar of 9% and 39% for predicting no change", "least_change_taken_as_resolved": "26%"}, "mean bond length": {"bar": "missed, with an error in a change of 2.7% among films, against a bar of 2% and 22% for predicting no change", "least_change_taken_as_resolved": "4%"}, "mean coordination number": {"bar": "missed, with an error in a change of 13% (15% among films), against a bar of 10% and 69% for predicting no change", "least_change_taken_as_resolved": "17%"}}}, "density_g_per_cm3": {"mean": 2.393, "standard_error": 0.029, "cells": 6}, "youngs_modulus_gpa": {"mean": 79.602, "standard_error": 2.947, "cells": 6}, "refractive_index": {"mean": 1.515, "standard_error": 0.006, "cells": 4}, "static_dielectric_constant": {"mean": 4.95, "standard_error": 0.076, "cells": 4}, "tauc_gap_ev": {"mean": 6.504, "standard_error": 0.085, "cells": 4}, "mean_coordination": {"mean": 4.047, "standard_error": 0.027, "cells": 6}, "mean_bond_length_angstrom": {"mean": 1.673, "standard_error": 0.004, "cells": 6}, "formation_energy_ev_per_atom": {"mean": -3.0, "standard_error": 0.009, "cells": 6}, "neighbours": {"Al": {"O": {"number": 4.105, "median_distance_angstrom": 1.769}}, "O": {"Al": {"number": 0.808, "median_distance_angstrom": 1.769}, "Si": {"number": 1.415, "median_distance_angstrom": 1.619}}, "Si": {"O": {"number": 4.015, "median_distance_angstrom": 1.619}}}, "spectrum": {"note": "Near and below the gap it includes the defect states that so fast a quench leaves.", "photon_energy_ev": [5.5, 6.0, 6.5, 7.0, 7.5, 8.0, 8.5, 9.0, 9.5], "epsilon_2": [0.001, 0.005, 0.023, 0.059, 0.131, 0.28, 0.421, 0.606, 0.812]}, "notes_on_the_results": {"remarks": ["HSE06's highest filled and lowest empty levels at Γ, which may be a defect's, lie 5.89, 6.00, 6.12, 5.26 eV apart in the cells. It puts the six levels on each side of the gap 1.14 eV further apart, on average, than r²SCAN does.", "Tauc's line is fitted to the cells' mean r²SCAN spectrum of independent electrons, raised by that much, where α is 30,000 to 200,000 cm⁻¹. α first reaches 10,000 cm⁻¹ at 6.90 eV and 100,000 cm⁻¹ at 8.45 eV.", "The cells' own indices are 1.516, 1.507, 1.506, 1.530, and those cells' mean density is 2.411 g/cm³."]}, "run_times": ["melt and quench on the learned potential PET-MAD-S 1.6 (with VASP's single points, to correct its pressure), 4 runs (96 to 104 atoms): 6,552 to 7,646 s each on 4 vCPUs (AMD EPYC).", "r²SCAN+rVV10 relaxation in VASP, 6 runs (96 to 104 atoms): 175 to 389 s each on 16 vCPUs (AMD EPYC, Intel Xeon).", "r²SCAN response to a field in VASP, 4 runs (96 to 104 atoms): 804 to 1,397 s each on 16 vCPUs (AMD EPYC, Intel Xeon).", "r²SCAN response to a field in VASP (again, by damped steps, as the Born charges had missed their sum rule), 3 runs (96 to 104 atoms): 1,145 to 2,626 s each on 16 vCPUs (AMD EPYC).", "r²SCAN+rVV10 force constants in VASP, 4 runs (96 to 104 atoms): 423 to 732 s each on 16 vCPUs (AMD EPYC, Intel Xeon).", "r²SCAN+rVV10 elastic constants in VASP, 6 runs (96 to 104 atoms): 600 to 1,135 s each on 16 vCPUs (AMD EPYC, Intel Xeon).", "HSE06 levels in VASP, 4 runs (96 to 104 atoms): 95 to 136 s each on 16 vCPUs (AMD EPYC).", "r²SCAN optical spectrum in VASP, 4 runs (96 to 104 atoms): 308 to 836 s each on 16 vCPUs (AMD EPYC).", "melt and quench on the learned potential PET-MAD-S 1.6, 2 runs (99 atoms): 3,842 to 4,016 s each on 4 vCPUs (AMD EPYC, Intel Xeon)."]}